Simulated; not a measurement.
{"formula": "Cr3O8", "space_group": "C2/m", "property": "electronic permittivity and Born charges", "method": {"name": "HSE06 perturbation theory, with the ions held, on the structure from r²SCAN+U+rVV10 (U = 1 eV on Cr), in its magnetic order and averaged over that order's domains", "program": "dft", "known_error": "In our tests of HSE06 on 15 magnetic insulators, beside four in which it gave no value or didn't finish, the electronic permittivity was typically 6% from the measured one, and no crystal's mean error was much over 10%, except in two compounds of Eu, whose values were 20 and 51% too high, but no tested crystal was made of layers or chains."}, "notes": ["The indices and the reflectance, at normal incidence, hold well below the gap and above the vibrations, and the polarisability is by Clausius and Mossotti's relation. A single permittivity is a mean over directions, and the single index and the reflectance follow from the mean electronic permittivity. The principal indices are listed lowest first, and the birefringence is their spread.", "Tensors have x along a and y in the plane of a and b, and a Born tensor is that of the atom at its site's listed position, with a row for each direction of the field. An element's sites are numbered in the structure's order.", "The structure's stability wasn't tested in HSE06.", "The remaining notes are on the crystal's structure and ground state.", "r²SCAN+U+rVV10 can choose the wrong magnetic order, or give one to a crystal that really has none."], "caution": "Some of these results are doubtful; see the notes after them.", "structure": {"cell": {"a": 8.709, "b": 5.363, "c": 5.848, "beta": 89.1}, "sites": [["Cr", "2a", 0, 0, 0], ["Cr", "4i", 0.3539, 0, 0.259], ["O", "4i", 0.2157, 0, 0.0717], ["O", "4i", 0.2902, 0, 0.5103], ["O", "8j", 0.035, 0.2451, 0.7798]], "relaxed_in": "r²SCAN+U+rVV10 (U = 1 eV on Cr)", "starting_structure": "a calculated one from the Materials Project"}, "values": {"electronic_permittivity": 5.58, "refractive_index": 2.36, "principal_refractive_indices": [2.079, 2.299, 2.669], "birefringence": 0.59, "reflectance_below_the_gap": 0.164, "electronic_polarisability_Å3_per_formula_unit": 19.7, "electronic_permittivity_tensor": [[5.08, 0, -0.39], [0, 7.12, 0], [-0.39, 0, 4.53]], "born_charges_e": [{"site": "Cr1", "mean": 7.47, "tensor": [[6.3, 0, -2.92], [0, 10.64, 0], [0.17, 0, 5.46]]}, {"site": "Cr2", "mean": 4.86, "tensor": [[4.68, 0, 0.81], [0, 6.21, 0], [-0.83, 0, 3.69]]}, {"site": "O1", "mean": -1.92, "tensor": [[-3.89, 0, -2.03], [0, -0.64, 0], [-1.26, 0, -1.23]]}, {"site": "O2", "mean": -1.05, "tensor": [[-0.44, 0, 0.49], [0, -0.44, 0], [0.79, 0, -2.28]]}, {"site": "O3", "mean": -2.81, "tensor": [[-1.75, -1.84, 1.09], [-2.2, -5.23, 2.02], [0.61, 1.26, -1.45]]}]}, "ground_state": {"method": "r²SCAN+U+rVV10", "program": "dft", "energy_above_hull_meV_per_atom": 99, "magnetic_order": "antiferromagnetic"}, "notes_on_the_results": {"notes": ["Light that passes straight through the layers has indices of 2.246 and 2.669, which differ by 0.422.", "Where the gap without exact exchange is narrow or closed, as it is here, HSE06's electronic permittivity can be far off.", "The remaining notes are on the crystal's structure and ground state.", "The crystal's relaxation moved far from the starting structure.", "Another structure of this formula, one from Alexandria in space group Pnnm, lies 7 meV per atom below the crystal.", "In its magnetic order, a distortion shifts atoms by up to 0.01 Å, which is averaged out in the structure that is given.", "In our tests on oxides of tetravalent or pentavalent Cr, so narrow a gap in r²SCAN with a U was typically a quarter of HSE06's. So it may be several times too narrow, though the only one that we could set against measurement was too wide."]}, "run_times": {"this_property": ["HSE06 single point (22 atoms, 32 k-points, spin-polarised): 7.2 min on 16 vCPUs (AMD EPYC).", "HSE06 DFPT permittivity and Born charges with their ground state (22 atoms, 32 k-points, spin-polarised): 44 min on 32 vCPUs (AMD EPYC).", "Together these used 26 vCPU-hours."]}}